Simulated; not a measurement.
{"formula": "ZnP3", "space_group": "Pmmn", "property": "phonon spectrum", "method": {"name": "harmonic phonons by finite displacements in r²SCAN", "program": "Our DFT code for the forces and phonopy 4.13 for the interpolation, with our own scripts for the force constants and sums", "known_error": "In our tests of r²SCAN, 11 of 136 crystals with a measured structure had an imaginary mode, and in 7 crystals whose lowest mode was at 20i to 73i cm⁻¹, VASP's lay within 9 cm⁻¹ of it."}, "notes": ["The electrons are smeared by 0.15 eV, which weakens any anomaly that comes from the Fermi surface.", "The zone's boundary is listed only where a wave doubles the cell.", "The k-points can move a metal's low modes far: in our tests a denser mesh raised one by half in one metal, and made a large imaginary one real in another.", "A negative frequency is an imaginary one.", "Wavevectors q are in the reciprocal axes of the conventional cell."], "caution": "Some of these results are doubtful; see the notes after them.", "values": {"has_imaginary_modes": null, "highest_frequency_cm-1": 468, "optical_frequencies_at_gamma_cm-1": [103, 115, 136, 136, 140, 155, 162, 195, 256, 274, 292, 299, 304, 320, 360, 379, 408, 442, 457, 458, 460], "frequencies_at_zone_boundary_cm-1": {"q = (1/2, 0, 1/2)": [-15, -15, 89, 89, 133, 133, 144, 144, 211, 211, 224, 224, 279, 279, 324, 324, 334, 334, 389, 389, 438, 438, 451, 451], "q = (1/2, 1/2, 1/2)": [38, 38, 93, 93, 131, 131, 164, 164, 221, 221, 222, 222, 263, 263, 311, 311, 357, 357, 365, 365, 421, 421, 459, 459], "q = (1/2, 0, 0)": [49, 49, 110, 110, 125, 125, 132, 132, 192, 192, 248, 248, 252, 252, 339, 339, 345, 345, 374, 374, 438, 438, 454, 454], "q = (0, 1/2, 0)": [73, 73, 86, 86, 114, 114, 137, 137, 169, 169, 244, 244, 278, 278, 283, 283, 348, 348, 382, 382, 421, 421, 466, 466], "q = (1/2, 1/2, 0)": [77, 77, 99, 99, 113, 113, 133, 133, 224, 224, 231, 231, 252, 252, 324, 324, 348, 348, 365, 365, 423, 423, 458, 458], "q = (0, 0, 1/2)": [90, 91, 94, 103, 108, 109, 119, 123, 136, 172, 178, 260, 268, 283, 308, 308, 318, 355, 376, 411, 435, 443, 454, 465], "q = (0, 1/2, 1/2)": [92, 92, 106, 106, 110, 110, 130, 130, 158, 158, 230, 230, 279, 279, 288, 288, 355, 355, 379, 379, 421, 421, 465, 465]}, "dispersion_cm-1": {"(ζ, 0, 0)": {"ζ = 0": [0, 0, 0, 103, 115, 136, 136, 140, 155, 162, 195, 256, 274, 292, 299, 304, 320, 360, 379, 408, 442, 457, 458, 460], "ζ = 1/8*": [37, 42, 78, 103, 106, 132, 147, 152, 159, 195, 200, 258, 288, 289, 291, 308, 329, 363, 381, 404, 442, 457, 458, 458], "ζ = 1/4*": [66, 80, 97, 109, 119, 125, 145, 153, 174, 209, 237, 259, 272, 279, 312, 319, 339, 368, 381, 395, 441, 451, 457, 458], "ζ = 3/8*": [73, 74, 103, 117, 119, 121, 136, 142, 178, 213, 249, 254, 256, 259, 327, 332, 342, 363, 374, 384, 439, 443, 455, 456], "ζ = 1/2": [49, 49, 110, 110, 125, 125, 132, 132, 192, 192, 248, 248, 252, 252, 339, 339, 345, 345, 374, 374, 438, 438, 454, 454]}, "(0, ζ, 0)": {"ζ = 0": [0, 0, 0, 103, 115, 136, 136, 140, 155, 162, 195, 256, 274, 292, 299, 304, 320, 360, 379, 408, 442, 457, 458, 460], "ζ = 1/8*": [20, 22, 37, 101, 116, 133, 136, 139, 156, 163, 200, 256, 275, 292, 297, 300, 322, 361, 376, 406, 439, 449, 459, 464], "ζ = 1/4*": [40, 45, 69, 96, 117, 124, 137, 139, 161, 166, 211, 256, 277, 289, 290, 292, 327, 365, 369, 400, 432, 436, 461, 467], "ζ = 3/8*": [58, 67, 86, 91, 113, 117, 137, 138, 166, 168, 226, 255, 279, 280, 284, 287, 336, 359, 372, 392, 424, 425, 464, 468], "ζ = 1/2": [73, 73, 86, 86, 114, 114, 137, 137, 169, 169, 244, 244, 278, 278, 283, 283, 348, 348, 382, 382, 421, 421, 466, 466]}, "(0, 0, ζ)": {"ζ = 0": [0, 0, 0, 103, 115, 136, 136, 140, 155, 162, 195, 256, 274, 292, 299, 304, 320, 360, 379, 408, 442, 457, 458, 460], "ζ = 1/8*": [17, 32, 41, 102, 115, 130, 136, 137, 144, 170, 197, 256, 280, 290, 296, 304, 321, 359, 378, 408, 441, 455, 457, 460], "ζ = 1/4*": [45, 63, 77, 97, 110, 118, 129, 132, 138, 177, 195, 257, 282, 289, 293, 306, 322, 357, 376, 410, 438, 451, 454, 463], "ζ = 3/8*": [77, 89, 92, 98, 104, 109, 121, 124, 138, 178, 182, 259, 272, 284, 304, 307, 320, 355, 376, 411, 436, 445, 454, 464], "ζ = 1/2": [90, 91, 94, 103, 108, 109, 119, 123, 136, 172, 178, 260, 268, 283, 308, 308, 318, 355, 376, 411, 435, 443, 454, 465]}}, "density_of_states": {"bin_width_cm-1": 25, "percent_of_modes": [0, 1, 3, 9, 10, 7, 5, 3, 6, 4, 7, 6, 6, 5, 7, 5, 2, 7, 8], "percent_imaginary": "<0.1"}, "mean_frequency_cm-1": null, "zero_point_energy_meV_per_atom": null, "vibrational_entropy_J_per_K_mol_atoms": null, "isochoric_heat_capacity_J_per_K_mol_atoms": null}, "structure": {"origin_choice": 2, "cell": {"a": 4.195, "b": 7.269, "c": 4.863}, "sites": [["Zn", "2a", 0.25, 0.25, 0.0842], ["P", "2b", 0.25, 0.75, 0.1544], ["P", "4e", 0.25, 0.0022, 0.4044]], "relaxed_in": "r²SCAN", "starting_structure": "a calculated one from the Alexandria database"}, "ground_state": {"method": "r²SCAN", "program": "our DFT code", "energy_above_hull_meV_per_atom": 69, "magnetic_order": "none"}, "notes_on_the_results": {"notes": ["The force constants are from frozen waves at 10 distinct wavevectors, on a superlattice that is at least 12 Å across. The softest waves were calculated again with more k-points. One more wave was calculated, where the interpolation was imaginary.", "It isn't settled whether any mode is imaginary. The lowest calculated mode is 15i cm⁻¹ at q = (1/2, 0, 1/2). That mode's stiffness is within the calculation's noise of zero. It has 51% of its kinetic energy on P and 49% on Zn. Zn moves furthest.", "The sums over the modes don't count as values, since they need every mode to be real, which is in doubt. With every imaginary mode taken as a real one of the same size, the sums over the zone give a mean frequency of 256 cm⁻¹, a zero-point energy of 47.7 meV per atom, and at 298 K an entropy of 25.4 and a heat capacity of 21.5 J/(K·mol of atoms). The lowest gap in the spectrum runs from 411 to 421 cm⁻¹.", "The dispersion's lines are in the reciprocal axes of the conventional cell, and run from Γ up to the wave that doubles the primitive cell. A point with * is interpolated, which is least sure for the lowest branches, and can make a real mode imaginary. Here the interpolation may well make the lowest modes too soft."]}, "run_times": {"this_property": ["Our DFT code, r²SCAN single point, 2 runs (8 atoms): 19 s (640 k-points) and 27 s (576 k-points) on 4 vCPUs.", "Our DFT code, r²SCAN single point, 62 runs: from 11 s (8 atoms, 1,536 k-points) to 2.1 min (64 atoms, 80 k-points) on 16 vCPUs, summing to 38 min.", "phonopy, phonon spectrum and thermal properties from given force constants (8 atoms): 2 s on 4 vCPUs (Intel Xeon).", "phonopy, phonon density of states from given force constants (8 atoms): 1 s on 4 vCPUs (Intel Xeon).", "phonopy, phonon dispersion from given force constants (8 atoms): 1 s on 4 vCPUs (Intel Xeon).", "Together these used 10 vCPU-hours."]}}